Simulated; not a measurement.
{"formula": "KTl", "space_group": "P6_3/mmc", "property": "Seebeck coefficient against doping and temperature", "of": {"carriers": "holes"}, "method": {"name": "Boltzmann equation at a constant relaxation time, on r²SCAN's bands with spin–orbit coupling", "program": "The DFT code and BoltzTraP2 26.3.1", "known_error": "In our tests on six undoped semimetals at 300 K, it had the wrong sign in four, and missed the measured coefficients by 9 to 177 μV/K. In later tests with the DFT code on ScAs and WSi₂, whose bands overlap by over 1 eV, it had the right signs, and missed their small coefficients by up to 7 μV/K. In our tests on 18 doped crystals with gaps under 1 eV in r²SCAN, it missed 76 measured coefficients by 24 μV/K in the median, and nine in ten by under 100. Our checks add no k-points between the lines that a note describes, so a value can occasionally be off by several times what they show, above all where many bands cross near an edge, as in a supercell."}, "notes": ["Each mass is that of one parabolic band with as many holes and the same conductivity or Seebeck coefficient. Those are of the holes alone, and count the undoped crystal's own among them.", "The values without an axis are for grains of all orientations side by side.", "While one sign of carrier conducts, the coefficient depends on how the relaxation time changes with energy, and not on its length. The second set of values has scattering in proportion to the density of states, which in doped crystals missed measurements by more, nearly always falling short, and sometimes had the wrong sign. Among undoped semimetals it had the measured sign in CoSi, NbP, NbAs, TaAs and ScAs, but on r²SCAN's bands not in Fe₂VAl.", "Doping only moves the Fermi level in the static crystal's bands, which is crude at 10²¹ per cm³. Phonon drag and polarons are left out, and whether the crystal can be so doped or so heated isn't calculated.", "The remaining notes are on the crystal's structure and ground state.", "A real form can lie above another if it is made at high pressure or temperature. DFT can also misrank two forms, as r²SCAN puts rutile above anatase, and hcp Co above bcc."], "caution": "Some of these results are doubtful; see the notes after them.", "values": {"net_doping_per_cm3": [1e+18, 1e+19, 1e+20, 1e+21], "seebeck_coefficient_microvolt_per_K": {"300 K": [29, 65, 122, 39], "600 K": [12, 23, 98, 77], "900 K": [-1, 4, 51, 106]}, "seebeck_coefficient_with_scattering_by_density_of_states_microvolt_per_K": {"300 K": [-28, -20, 34, 11], "600 K": [-19, -17, 10, 25], "900 K": [-3, -3, 8, 35]}, "seebeck_coefficient_by_axis_microvolt_per_K": {"a": {"300 K": [24, 60, 118, 36], "600 K": [11, 21, 92, 72], "900 K": [0, 5, 48, 101]}, "c": {"300 K": [99, 135, 169, 52], "600 K": [19, 37, 150, 98], "900 K": [-8, -1, 66, 127]}}, "conductivity_over_relaxation_time_1e18_per_ohm_m_s": {"300 K": [3.2, 3.3, 8.1, 45], "600 K": [8.0, 8.1, 9.9, 44], "900 K": [14, 14, 15, 42]}, "conductivity_over_relaxation_time_by_axis_1e18_per_ohm_m_s": {"a": {"300 K": [4.5, 4.7, 11, 54], "600 K": [11, 11, 13, 53], "900 K": [19, 19, 20, 51]}, "c": {"300 K": [0.59, 0.66, 2.0, 25], "600 K": [2.4, 2.4, 3.3, 24], "900 K": [6.2, 6.2, 6.5, 24]}}, "undoped_seebeck_coefficient_microvolt_per_K": {"300 K": 25, "600 K": 11, "900 K": -1}, "undoped_seebeck_coefficient_with_scattering_by_density_of_states_microvolt_per_K": {"300 K": -29, "600 K": -19, "900 K": -4}, "undoped_seebeck_coefficient_by_axis_microvolt_per_K": {"a": {"300 K": 20, "600 K": 10, "900 K": 0}, "c": {"300 K": 94, "600 K": 17, "900 K": -9}}, "undoped_conductivity_over_relaxation_time_1e18_per_ohm_m_s": {"300 K": 3.2, "600 K": 8.0, "900 K": 14}, "undoped_conductivity_over_relaxation_time_by_axis_1e18_per_ohm_m_s": {"a": {"300 K": 4.5, "600 K": 11, "900 K": 19}, "c": {"300 K": 0.59, "600 K": 2.4, "900 K": 6.2}}, "undoped_carriers_of_each_sign_per_cm3": {"300 K": 1.7e+19, "600 K": 6e+19, "900 K": 1.4e+20}, "fermi_level_below_the_valence_band_top_eV": {"300 K": [0.02, 0.03, 0.08, 0.28], "600 K": [0.01, 0.02, 0.06, 0.27], "900 K": [0.01, 0.01, 0.04, 0.24]}, "conductivity_mass_in_electron_masses": {"300 K": [0.31, 0.31, 0.37, 0.63], "600 K": [0.44, 0.44, 0.46, 0.65], "900 K": [0.54, 0.54, 0.55, 0.68]}, "seebeck_mass_in_electron_masses": {"300 K": [1.1, 1.1, 1.2, 1.3], "600 K": [1.2, 1.2, 1.2, 1.3], "900 K": [1.2, 1.2, 1.2, 1.4]}, "highest_power_factor_over_relaxation_time_1e10_W_per_m_K2_s": {"300 K": 12, "600 K": 26, "900 K": 47}, "doping_at_that_power_factor_per_cm3": {"300 K": 1e+20, "600 K": 1e+21, "900 K": 1e+21}, "seebeck_coefficient_at_that_power_factor_microvolt_per_K": {"300 K": 118, "600 K": 77, "900 K": 106}, "with_a_coefficient_of_at_least_100_microvolt_per_K": {"highest_power_factor_over_relaxation_time_1e10_W_per_m_K2_s": {"600 K": 25}, "doping_at_that_power_factor_per_cm3": {"600 K": 5e+20}, "seebeck_coefficient_at_that_power_factor_microvolt_per_K": {"600 K": 101}}, "overlap_of_these_bands_eV": 0.04}, "structure": {"cell": {"a": 5.372, "c": 12.526}, "sites": [["K", "4f", "1/3", "2/3", 0.5913], ["Tl", "2b", 0, 0, 0.25], ["Tl", "2c", "1/3", "2/3", 0.25]], "relaxed_in": "r²SCAN", "starting_structure": "a calculated one from the Materials Project"}, "ground_state": {"method": "r²SCAN", "program": "dft", "energy_above_hull_meV_per_atom": 35, "magnetic_order": "none"}, "notes_on_the_results": {"notes": ["The undoped crystal's own electrons and holes change the coefficient by 10 μV/K or more up to 10²⁰ per cm³ at 300 K, up to 10²⁰ at 600 K and up to 10²⁰ at 900 K, and the second set's often at heavier doping and lower temperature too. Those values, of which some even have their sign reversed, hang on the overlap, and on giving electrons and holes the same relaxation time. r²SCAN can close a real gap.", "The bands have an overlap of 0.04 eV, against an overlap of 0.06 eV without spin–orbit coupling. A narrow gap or an overlap can change much with the method, and these results with it.", "The sums count the calculated bands' states within 1.2 eV of the band edges, with BoltzTraP2's limit on the Fermi function's argument (fd._FD_XMAX) set to 60. For the second set, our script finds the mean squared velocity at each energy in bins of 0.005 meV, on up to eight randomly shifted k-meshes.", "BoltzTraP2 interpolated the bands from 332 k-points that symmetry leaves distinct, and misses further points near the edges by about 2 meV. The crystal's lattice planes lie up to 12.5 Å apart, so each k-point near a band edge was put on a line of 12 across the zone, at right angles to those planes. As a check, the sums were repeated with lines of half as many, and with a Fourier series that is smoother from one line to the next, and on a coarser mesh of the interpolated bands, each time with other random shifts. That changes the given tables of Seebeck coefficients and conductivities by 3% or less, with a coefficient's size taken as at least 86 μV/K and at most 500.", "If the real crystal has a gap, even HSE06 may leave it too narrow or closed, since the structure was relaxed without one, which can move the bonds that set it.", "The undoped values hang on the overlap, and the coefficient above all on the assumption that electrons and holes have the same relaxation time. At 300 and 600 K the two sets disagree even in its sign, so the bands alone don't settle it.", "The highest power factor is sought among the dopings of 10¹⁷ to 10²¹ per cm³ that give the coefficient the carriers' own sign, and leave the Fermi level within 0.5 eV of the overlap. At 600 and 900 K it is still rising at one of those limits. At 600 K its coefficient is under 100 μV/K in size, so the carriers' own conduction of heat would leave a poor thermoelectric.", "The remaining notes are on the crystal's structure and ground state.", "The crystal lies 35 meV per atom above another structure of this formula, one from the Materials Project in space group Cmce.", "The ground state's bands, in r²SCAN, touch or overlap only slightly, and that functional can close a real gap.", "Spin–orbit coupling takes the ground state's density of states at the Fermi level from 0.15 to 0.07 per eV per atom."]}, "run_times": {"this_property": ["r²SCAN+SOC single point with band energies, 4 runs (8 atoms, 256 k-points): from 13 s (bands at 21 k-points) to 32 s (bands at 81 k-points) on 16 vCPUs (Intel Xeon), summing to 92 s.", "r²SCAN+SOC single point with band energies (8 atoms, 256 k-points, bands at 162 k-points): 38 s on 16 vCPUs (Intel Xeon).", "BoltzTraP2, band interpolation and Boltzmann transport, 4 runs (8 atoms, 8 bands): from 16 s to 37 s (both of those: 332 irreducible k-points) on 4 vCPUs (AMD EPYC), summing to 97 s.", "Together these used 41 vCPU-minutes."]}}